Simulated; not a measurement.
{"formula": "Zn2Ga2O5", "space_group": "R3m", "property": "Raman spectrum", "method": {"name": "harmonic modes at Γ, from force constants, Born charges and Raman tensors by perturbation theory in r²SCAN, with Placzek's formula for a powder's areas at 532 nm and 300 K, off resonance", "program": "The DFT code, with our own scripts for the modes, their symmetries and their areas", "known_error": "In our tests on 40 insulators, half of 110 measured Raman lines were met within 1.4%, and nine in ten within 7%; the line of largest area was the one that is measured strongest in 8 of 10 crystals (whose spectra we took from memory), and no efficiency was set against a measured one."}, "notes": ["Strongest means of largest area. Widths aren't calculated, and a narrow line may stand taller.", "Only a few kinds of bond are examined in naming a mode's motion, so it may also stretch others.", "Stability away from Γ wasn't calculated.", "The remaining notes are on the crystal's structure and ground state.", "The gap of an oxide of Zn, Cd, In or tetravalent Sn in r²SCAN is often half the real one."], "caution": "Some of these results are doubtful; see the notes after them.", "values": {"lines_allowed_by_symmetry": 16, "strongest_line_cm-1": 651, "strongest_line_percent_of_area": 39, "strongest_line_efficiency_1e-9_per_cm_per_sr": 26, "total_efficiency_1e-9_per_cm_per_sr": 66, "lines": [{"frequency_cm-1": 64, "symmetry": "E", "area_percent_of_strongest": 34, "kinetic_energy_and_motion": "Ga 66%, O 21%"}, {"frequency_cm-1": 93, "symmetry": "E", "area_percent_of_strongest": 5, "kinetic_energy_and_motion": "Zn 87%"}, {"frequency_cm-1": 142, "symmetry": "E", "area_percent_of_strongest": 2, "kinetic_energy_and_motion": "Ga 53%, Zn 36%"}, {"frequency_cm-1": 184, "symmetry": "A1", "area_percent_of_strongest": "<1", "kinetic_energy_and_motion": "Ga 69%, O 27%"}, {"frequency_cm-1": 204, "symmetry": "A1", "area_percent_of_strongest": 47, "kinetic_energy_and_motion": "Zn 90%"}, {"frequency_cm-1": 266, "symmetry": "E", "area_percent_of_strongest": 4, "kinetic_energy_and_motion": "O 75%, Ga 24%; stretches Ga–O"}, {"frequency_cm-1": 277, "symmetry": "A1", "area_percent_of_strongest": "<1", "kinetic_energy_and_motion": "Zn 51%, Ga 27%, O 22%"}, {"frequency_cm-1": 314, "symmetry": "A1", "area_percent_of_strongest": "<1", "kinetic_energy_and_motion": "Ga 49%, O 47%; stretches Ga–O"}, {"frequency_cm-1": 333, "symmetry": "E", "area_percent_of_strongest": 26, "kinetic_energy_and_motion": "O 100%; stretches Ga–O"}, {"frequency_cm-1": 451, "symmetry": "E", "area_percent_of_strongest": 1, "kinetic_energy_and_motion": "O 86%; stretches Zn–O"}, {"frequency_cm-1": 454, "symmetry": "E", "area_percent_of_strongest": 1, "kinetic_energy_and_motion": "O 86%; stretches Zn–O"}, {"frequency_cm-1": 500, "symmetry": "A1", "area_percent_of_strongest": "<1", "kinetic_energy_and_motion": "O 94%"}, {"frequency_cm-1": 569, "symmetry": "A1", "area_percent_of_strongest": 32, "kinetic_energy_and_motion": "O 95%; stretches Ga–O"}, {"frequency_cm-1": 617, "symmetry": "A1", "area_percent_of_strongest": "<1", "kinetic_energy_and_motion": "O 87%; stretches Ga–O and Zn–O"}, {"frequency_cm-1": 651, "symmetry": "A1", "area_percent_of_strongest": 100, "kinetic_energy_and_motion": "O 95%; stretches Zn–O"}, {"frequency_cm-1": 685, "symmetry": "E", "area_percent_of_strongest": 1, "kinetic_energy_and_motion": "O 85%, Ga 15%; stretches Ga–O"}], "optical_modes_by_where_symmetry_allows_them": {"Raman and infrared": "8A1 + 8E"}, "mean_electronic_permittivity": 4.05}, "structure": {"cell": {"a": 3.176, "c": 33.635}, "sites": [["Zn", "3a", 0, 0, 0], ["Zn", "3a", 0, 0, 0.1598], ["Ga", "3a", 0, 0, 0.4133], ["Ga", "3a", 0, 0, 0.5798], ["O", "3a", 0, 0, 0.08], ["O", "3a", 0, 0, 0.2183], ["O", "3a", 0, 0, 0.3538], ["O", "3a", 0, 0, 0.4728], ["O", "3a", 0, 0, 0.9415]], "relaxed_in": "r²SCAN", "starting_structure": "a calculated one from the Alexandria database"}, "ground_state": {"method": "r²SCAN", "program": "dft", "energy_above_hull_meV_per_atom": 89, "magnetic_order": "none"}, "notes_on_the_results": {"notes": ["In the vibration at 651 cm⁻¹, with the largest move of an atom taken as 0.1 Å, the first-order changes of length include 0.00 to +0.05 Å for Ga–O (1.83 to 2.07 Å long, and changing most at 2.06) and −0.11 to +0.01 Å for Zn–O (1.96 to 1.97 Å long).", "For the three strongest lines, the sites with at least 15% of the kinetic energy are: O2 (48%) and O5 (47%) in the A1 line at 651 cm⁻¹; Zn2 (45%) and Zn1 (44%) in the A1 line at 204 cm⁻¹; Ga2 (55%) in the E line at 64 cm⁻¹. An element's sites are numbered in the structure's order.", "With a least direct gap of only 1.73 eV in r²SCAN, the Raman strengths are rough, and in our test a gap of 1.2 eV gave ZnO the wrong strongest line. They grow fast as a gap narrows, so any error in the gap shows in them, and a laser of 2.33 eV that is near the real gap, or above it, gives other strengths, by resonance.", "Polar modes are given at their transverse frequencies, with only the Raman area that is scattered within about 15 cm⁻¹ of those. Their longitudinal and oblique waves scatter at other frequencies, up to 736 cm⁻¹, and are left out of the lines, the total and the shares."]}, "run_times": {"this_property": ["r²SCAN DFPT Γ-point phonons, permittivity and Born charges with their ground state (9 atoms, 169 k-points, further k-points of its own for the field's response): 40 s on 16 vCPUs (AMD EPYC).", "r²SCAN DFPT Raman tensors and χ⁽²⁾ with their ground state (9 atoms, 98 k-points, 784-point k-mesh for the density and further k-points of its own for the field's response): 1.7 min on 16 vCPUs (AMD EPYC).", "Together these used 37 vCPU-minutes."]}}